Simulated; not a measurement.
{"series": "F atoms in place of O in amorphous In–Ga–Zn oxides with In:Zn = 1:2", "what_changes": "Ga's share of the cations, and the rate of cooling where the members' names differ in it", "about": "These values are gathered from the members' own records, and the series may have further members that aren't given here. A pair of members is compared in the methods that have both. The methods disagree on it if two put it in opposite orders, each by more than any stated margin, and it's otherwise too close to tell if one is within that margin. Signs are counted likewise. A percentage is null where the mean size is within the margin. Agreement between methods doesn't show that they're right.", "quantities": [{"quantity": "the mean over sites of the barrier of the lowest hop found at charge +1 (F moves to another place), in eV", "methods_and_checks": ["Plane-wave PAW DFT in our DFT code, in periodic amorphous cells of about 72 metal atoms that a learned potential quenched and r²SCAN relaxed. r²SCAN found the structures, and the hybrids are single points there. DD-PBE0 has 1/ε∞ of exact exchange, and HISS is a double range-separated hybrid. Each site is an O that was chosen at random, apart from its cell's others. \"HSE06, relaxed\" is no single point, but has each structure converged again in HSE06. At each charge DFT relaxed starting structures about the site. Where a first round of those gave a form of the wanted sort, with an even number of electrons, a learned potential proposed more. The lowest form of that sort was taken, which needn't be the lowest in the cell. Where hops were searched, it then settled, step by step, into any lower minimum that it reaches with its charge kept, either over less than 0.2 eV or, if that minimum is no hop away, by a way no higher than its lowest hop. The film wasn't annealed about it. At +1 it's the ion F⁻ at the chosen O's site, or within 2.5 Å of it. At −1, r²SCAN searched for a form that traps two further electrons on metals, of which one lies within 4.2 Å of that site or of the ion. Where there is none, or the level (+1/−1) lies over the conduction edge, it's a shallow donor as far as this search shows, and any such trap is at most metastable. Its starts had the ion at or beside its site, so that form and level are for an ion that has had no time to diffuse away. Parting into a neutral vacancy and a distant ion is often lower, and is estimated apart, where both were calculated. That adds the vacancy's formation energy to that of the added ion that is its cell's lowest in r²SCAN, with no interaction or barrier. Charge 0 wasn't searched, since all three traps of one electron that we tested gave it to the band in a larger cell. A hop moves the defect by over 1.5 Å, or changes which anions are bonded to each other. It keeps its charge all the way, and in r²SCAN has a barrier back of at least 0.15 eV. Ways on which the charge leaves for a band weren't aimed at, and don't count. A move of under 2.5 Å counts only if the ion both loses a metal and gains one. Changing places with an O was hardly searched. A hop may only cross the void that it's in, and leaving that can take several times as much, so the lowest doesn't show how mobile it is. Its hops were aimed at places between the film's atoms. Most leave its own site vacant, though an O may move in. Those by way of a second vacancy, which may be far lower, weren't searched. A hop's barrier is r²SCAN's highest saddle over the start, with no zero-point energy or correction for images. Where it has several, those within 0.1 eV of that one were tested too, and some lower ones, as where its prefactor is large. Its rate adds the waiting time over any of them that lengthens the wait by a quarter or more in some method. An untested one may still be the slowest. A rate is along that one way, and counts no time in any minimum but the start. A hop's end may fall further. A single hop may be undone, so these aren't the activation energies of diffusion. A hop is a site's lowest of its sort in r²SCAN, even where the defect would sooner ionise. A site has no value where none of that sort was converged, and may have none where its search suggests a lower one, so those that have one needn't be typical. Nor has it one in a method in which the hop is shallow, with a filled level at its start or a counted saddle over the conduction edge or within 0.3 eV of it. Of a site's hops that end with the same sort of bonds among anions, only the lowest counts, and none does where a lower way was left unjoined. Two sites that lead to one form and hop count once. The methods share their sites, so they can agree on a difference that is only the sites' scatter. At 14 sites of seven such defects in two compositions, r²SCAN's search was repeated with about twice the starts and paths. Two, of F and Cl in an O's place, found lower starts and hadn't ended. Of the others' 14 lowest barriers, eight stayed within 0.05 eV, and six fell, by 3 to 23%, so a lower hop is often missed. Converged again in cells four times as large, in r²SCAN at the lower cutoff, 13 barriers moved by 0.06 eV (root mean square; 4% of their mean), and one of them by about 20%. Another, which moves 26 atoms, didn't converge there. At the same structures, 94 r²SCAN barriers, none of them O₂'s, differed in VASP by 0.05 eV (root mean square; 4% of their mean), and the oxide ion's by 9%. Against the RPA at the same structures, 131 barriers of F, Cl, N₂ and the oxide ion differed by 8% in r²SCAN, 4% in HSE06, 5% in DD-PBE0 and 14% in HISS (root mean squares, over their mean of 1.3 eV). These defects' prefactors weren't tested, and nor was the harmonic approximation. We know of no measured barrier or rate that is surely this defect's, so these values are unchecked."], "members": [{"member": "In:Ga:Zn = 1:0:2, cooled at 10 K/ps", "note": "Over 12 of 14 sites, with a standard error of about 0.20.", "r²SCAN": 1.17, "HSE06": 1.19, "DD-PBE0": 1.19, "HISS": 1.25, "HSE06, relaxed": 1.18}, {"member": "In:Ga:Zn = 1:1:2, cooled at 30 K/ps", "note": "Over 11 of 16 sites, with a standard error of about 0.14. Those that have it needn't be typical.", "r²SCAN": 1.56, "HSE06": 1.62, "DD-PBE0": 1.63, "HISS": 1.69, "HSE06, relaxed": 1.62}, {"member": "In:Ga:Zn = 1:3:2, cooled at 10 K/ps", "note": "Over 11 of 16 sites, with a standard error of about 0.14. Those that have it needn't be typical.", "r²SCAN": 1.62, "HSE06": 1.63, "DD-PBE0": 1.65, "HISS": 1.72, "HSE06, relaxed": 1.63}], "agreement": {"margin": 0.29, "all methods": {"on_each_member's_sign": {"agree": 3, "disagree": 0}, "on_each_pair's_order": {"agree": 2, "disagree": 0, "too_close_to_tell": 1}}, "HSE06 against r²SCAN": {"on_each_member's_sign": {"agree": 3, "disagree": 0}, "on_each_pair's_order": {"agree": 2, "disagree": 0, "too_close_to_tell": 1}, "mean_difference": 0.03, "mean_absolute_difference_as_percent_of_the_mean_size": 2.1, "mean_absolute_difference_in_changes_between_members_as_percent_of_their_mean_size": 11.1}, "DD-PBE0 against r²SCAN": {"on_each_member's_sign": {"agree": 3, "disagree": 0}, "on_each_pair's_order": {"agree": 2, "disagree": 0, "too_close_to_tell": 1}, "mean_difference": 0.04, "mean_absolute_difference_as_percent_of_the_mean_size": 2.8, "mean_absolute_difference_in_changes_between_members_as_percent_of_their_mean_size": 11.1}, "HISS against r²SCAN": {"on_each_member's_sign": {"agree": 3, "disagree": 0}, "on_each_pair's_order": {"agree": 2, "disagree": 0, "too_close_to_tell": 1}, "mean_difference": 0.103, "mean_absolute_difference_as_percent_of_the_mean_size": 7.1, "mean_absolute_difference_in_changes_between_members_as_percent_of_their_mean_size": 11.1}, "HSE06, relaxed against r²SCAN": {"on_each_member's_sign": {"agree": 3, "disagree": 0}, "on_each_pair's_order": {"agree": 2, "disagree": 0, "too_close_to_tell": 1}, "mean_difference": 0.0267, "mean_absolute_difference_as_percent_of_the_mean_size": 1.8, "mean_absolute_difference_in_changes_between_members_as_percent_of_their_mean_size": 11.1}}}, {"quantity": "the mean over sites of log10 of the rate per second of the lowest hop found at charge +1 (F moves to another place), at 400 °C", "methods_and_checks": ["Plane-wave PAW DFT in our DFT code, in periodic amorphous cells of about 72 metal atoms that a learned potential quenched and r²SCAN relaxed. r²SCAN found the structures, and the hybrids are single points there. DD-PBE0 has 1/ε∞ of exact exchange, and HISS is a double range-separated hybrid. Each site is an O that was chosen at random, apart from its cell's others. \"HSE06, relaxed\" is no single point, but has each structure converged again in HSE06. At each charge DFT relaxed starting structures about the site. Where a first round of those gave a form of the wanted sort, with an even number of electrons, a learned potential proposed more. The lowest form of that sort was taken, which needn't be the lowest in the cell. Where hops were searched, it then settled, step by step, into any lower minimum that it reaches with its charge kept, either over less than 0.2 eV or, if that minimum is no hop away, by a way no higher than its lowest hop. The film wasn't annealed about it. At +1 it's the ion F⁻ at the chosen O's site, or within 2.5 Å of it. At −1, r²SCAN searched for a form that traps two further electrons on metals, of which one lies within 4.2 Å of that site or of the ion. Where there is none, or the level (+1/−1) lies over the conduction edge, it's a shallow donor as far as this search shows, and any such trap is at most metastable. Its starts had the ion at or beside its site, so that form and level are for an ion that has had no time to diffuse away. Parting into a neutral vacancy and a distant ion is often lower, and is estimated apart, where both were calculated. That adds the vacancy's formation energy to that of the added ion that is its cell's lowest in r²SCAN, with no interaction or barrier. Charge 0 wasn't searched, since all three traps of one electron that we tested gave it to the band in a larger cell. A hop moves the defect by over 1.5 Å, or changes which anions are bonded to each other. It keeps its charge all the way, and in r²SCAN has a barrier back of at least 0.15 eV. Ways on which the charge leaves for a band weren't aimed at, and don't count. A move of under 2.5 Å counts only if the ion both loses a metal and gains one. Changing places with an O was hardly searched. A hop may only cross the void that it's in, and leaving that can take several times as much, so the lowest doesn't show how mobile it is. Its hops were aimed at places between the film's atoms. Most leave its own site vacant, though an O may move in. Those by way of a second vacancy, which may be far lower, weren't searched. A hop's barrier is r²SCAN's highest saddle over the start, with no zero-point energy or correction for images. Where it has several, those within 0.1 eV of that one were tested too, and some lower ones, as where its prefactor is large. Its rate adds the waiting time over any of them that lengthens the wait by a quarter or more in some method. An untested one may still be the slowest. A rate is along that one way, and counts no time in any minimum but the start. A hop's end may fall further. A single hop may be undone, so these aren't the activation energies of diffusion. A hop is a site's lowest of its sort in r²SCAN, even where the defect would sooner ionise. A site has no value where none of that sort was converged, and may have none where its search suggests a lower one, so those that have one needn't be typical. Nor has it one in a method in which the hop is shallow, with a filled level at its start or a counted saddle over the conduction edge or within 0.3 eV of it. Of a site's hops that end with the same sort of bonds among anions, only the lowest counts, and none does where a lower way was left unjoined. Rates are from harmonic transition-state theory with quantum modes and no thermal expansion, times Skodje and Truhlar's tunnelling factor for a parabolic barrier. A prefactor is one saddle's rate divided by exp(−barrier/kT), so it includes the zero-point energy, which the barrier leaves out. Every method's rate has r²SCAN's prefactor, in which any other mode within 15 cm⁻¹ of zero counts as 15. Two sites that lead to one form and hop count once. The methods share their sites, so they can agree on a difference that is only the sites' scatter. At 14 sites of seven such defects in two compositions, r²SCAN's search was repeated with about twice the starts and paths. Two, of F and Cl in an O's place, found lower starts and hadn't ended. Of the others' 14 lowest barriers, eight stayed within 0.05 eV, and six fell, by 3 to 23%, so a lower hop is often missed. Converged again in cells four times as large, in r²SCAN at the lower cutoff, 13 barriers moved by 0.06 eV (root mean square; 4% of their mean), and one of them by about 20%. Another, which moves 26 atoms, didn't converge there. At the same structures, 94 r²SCAN barriers, none of them O₂'s, differed in VASP by 0.05 eV (root mean square; 4% of their mean), and the oxide ion's by 9%. Against the RPA at the same structures, 131 barriers of F, Cl, N₂ and the oxide ion differed by 8% in r²SCAN, 4% in HSE06, 5% in DD-PBE0 and 14% in HISS (root mean squares, over their mean of 1.3 eV). These defects' prefactors weren't tested, and nor was the harmonic approximation. We know of no measured barrier or rate that is surely this defect's, so these values are unchecked."], "members": [{"member": "In:Ga:Zn = 1:0:2, cooled at 10 K/ps", "note": "Over 12 of 14 sites, with a standard error of about 1.50.", "r²SCAN": 4.3, "HSE06": 4.2, "DD-PBE0": 4.2, "HISS": 3.8, "HSE06, relaxed": 4.3}, {"member": "In:Ga:Zn = 1:1:2, cooled at 30 K/ps", "note": "Over 10 of 16 sites, with a standard error of about 1.20. Those that have it needn't be typical.", "r²SCAN": 1.3, "HSE06": 0.9, "DD-PBE0": 0.8, "HISS": 0.4, "HSE06, relaxed": 0.9}, {"member": "In:Ga:Zn = 1:3:2, cooled at 10 K/ps", "note": "Over 11 of 16 sites, with a standard error of about 1.07. Those that have it needn't be typical.", "r²SCAN": 0.5, "HSE06": 0.5, "DD-PBE0": 0.3, "HISS": -0.2, "HSE06, relaxed": 0.5}], "agreement": {"margin": 2.12, "all methods": {"on_each_member's_sign": {"agree": 1, "disagree": 0, "too_close_to_tell": 2}, "on_each_pair's_order": {"agree": 2, "disagree": 0, "too_close_to_tell": 1}}, "HSE06 against r²SCAN": {"on_each_member's_sign": {"agree": 1, "disagree": 0, "too_close_to_tell": 2}, "on_each_pair's_order": {"agree": 2, "disagree": 0, "too_close_to_tell": 1}, "mean_difference": -0.167, "mean_absolute_difference_as_percent_of_the_mean_size": null, "mean_absolute_difference_in_changes_between_members_as_percent_of_their_mean_size": 10.5}, "DD-PBE0 against r²SCAN": {"on_each_member's_sign": {"agree": 1, "disagree": 0, "too_close_to_tell": 2}, "on_each_pair's_order": {"agree": 2, "disagree": 0, "too_close_to_tell": 1}, "mean_difference": -0.267, "mean_absolute_difference_as_percent_of_the_mean_size": null, "mean_absolute_difference_in_changes_between_members_as_percent_of_their_mean_size": 10.5}, "HISS against r²SCAN": {"on_each_member's_sign": {"agree": 1, "disagree": 0, "too_close_to_tell": 2}, "on_each_pair's_order": {"agree": 2, "disagree": 0, "too_close_to_tell": 1}, "mean_difference": -0.7, "mean_absolute_difference_as_percent_of_the_mean_size": null, "mean_absolute_difference_in_changes_between_members_as_percent_of_their_mean_size": 10.5}, "HSE06, relaxed against r²SCAN": {"on_each_member's_sign": {"agree": 1, "disagree": 0, "too_close_to_tell": 2}, "on_each_pair's_order": {"agree": 2, "disagree": 0, "too_close_to_tell": 1}, "mean_difference": -0.133, "mean_absolute_difference_as_percent_of_the_mean_size": null, "mean_absolute_difference_in_changes_between_members_as_percent_of_their_mean_size": 10.5}}}, {"quantity": "the mean over sites of the formation energy at charge +1, in eV", "methods_and_checks": ["Plane-wave PAW DFT in our DFT code, in periodic amorphous cells of about 72 metal atoms that a learned potential quenched and r²SCAN relaxed. r²SCAN found the structures, and the hybrids are single points there. DD-PBE0 has 1/ε∞ of exact exchange, and HISS is a double range-separated hybrid. Each site is an O that was chosen at random, apart from its cell's others. \"HSE06, relaxed\" is no single point, but has each structure converged again in HSE06. At each charge DFT relaxed starting structures about the site. Where a first round of those gave a form of the wanted sort, with an even number of electrons, a learned potential proposed more. The lowest form of that sort was taken, which needn't be the lowest in the cell. Where hops were searched, it then settled, step by step, into any lower minimum that it reaches with its charge kept, either over less than 0.2 eV or, if that minimum is no hop away, by a way no higher than its lowest hop. The film wasn't annealed about it. At +1 it's the ion F⁻ at the chosen O's site, or within 2.5 Å of it. At −1, r²SCAN searched for a form that traps two further electrons on metals, of which one lies within 4.2 Å of that site or of the ion. Where there is none, or the level (+1/−1) lies over the conduction edge, it's a shallow donor as far as this search shows, and any such trap is at most metastable. Its starts had the ion at or beside its site, so that form and level are for an ion that has had no time to diffuse away. Parting into a neutral vacancy and a distant ion is often lower, and is estimated apart, where both were calculated. That adds the vacancy's formation energy to that of the added ion that is its cell's lowest in r²SCAN, with no interaction or barrier. Charge 0 wasn't searched, since all three traps of one electron that we tested gave it to the band in a larger cell. A formation energy has the Fermi level at the same method's conduction edge, counts F from ½F₂ and O from ½O₂ at rest, and has Kumagai and Oba's correction for a charge's images. A level (q/q′) is the Fermi level at which those charges' lowest forms tie. Unless they say otherwise, levels are counted from the same method's conduction edge in the perfect cell, with its atoms at rest, so a positive one is in the band. The valence edge is that cell's highest filled level, and a level under it means that the holes would rather be in the band. Two charges' forms may lie at different places, and what is calculated from both then includes the energy of that move. A site that has no such form, as one that traps nothing, has no value. Two sites that lead to one form count once. The methods share their sites, so they can agree on a difference that is only the sites' scatter. At 30 sites of ten such defects in three compositions, r²SCAN's search was repeated with up to twice the starts and other random shakes. Of their 55 forms, 51 kept their energy within 0.05 eV. The other four differed by 0.3 to 0.5 eV (20 to 35% of r²SCAN's mean gap), two each way, so a search can miss a lower form. The two that fell were among the five traps beside F or Cl, so the level (+1/−1) may well be too high, there by 0.15 eV. In cells four times as large, relaxed again in r²SCAN at the lower cutoff and with no new search, 55 formation energies moved by 0.13 eV, and 39 levels by 0.12 (root mean squares; both about 9% of that gap). Those of charged added O, of two holes and of two trapped electrons moved by up to 0.5. At the same structures, 16 r²SCAN levels differed in VASP by 0.04 eV, and 47 formation energies by 0.08 (root mean squares; 3 and 6% of that gap). From each method's conduction edge, 27 two-electron levels of added O, and of N, F or Cl in an O's place, lay on average 0.60 eV higher in r²SCAN than in the RPA with G₀W₀'s edge, and 0.42 higher in HSE06 (20 and 14% of G₀W₀'s gap). DD-PBE0's and HISS's differed from the RPA's by 2 and 4% of it (root mean squares). No energy or level of this defect in an amorphous film was compared with a measurement, so those and their trends with composition are unchecked. In crystals, the enthalpies of making ZnF₂ and GaF₃ from their metals' oxides and F₂, with O₂ given off, were compared with measured ones, at 298 K and with r²SCAN's harmonic modes. HSE06's were 2.5% off (0.05 eV for each F; a root mean square), within our bar of 0.2 eV, r²SCAN's and DD-PBE0's 3%, and HISS's 6%. In crystalline In₂O₃ and ZnO, r²SCAN's search found no form that traps further electrons. That agrees with measured films of In₂O₃ and (Mg,Zn)O, in which F is a shallow donor, though most of their F gives no carrier. HSE06's gap of amorphous InGaZnO₄ is 21% under measured ones, and DD-PBE0's and HISS's are 8 to 9% over."], "members": [{"member": "In:Ga:Zn = 1:0:2, cooled at 10 K/ps", "note": "Over 14 of 14 sites, with a standard error of about 0.09. At 3 of the 14 sites r²SCAN found no trap for further electrons at the defect. Hops were searched at 12 sites, which lets a form settle lower.", "r²SCAN": -1.57, "HSE06": -1.4, "DD-PBE0": -1.1, "HISS": -1.11, "HSE06, relaxed": -1.37}, {"member": "In:Ga:Zn = 1:1:2, cooled at 30 K/ps", "note": "Over 16 of 16 sites, with a standard error of about 0.07. Hops were searched at 16 sites, which lets a form settle lower.", "r²SCAN": -0.93, "HSE06": -0.69, "DD-PBE0": -0.28, "HISS": -0.33, "HSE06, relaxed": -0.66}, {"member": "In:Ga:Zn = 1:3:2, cooled at 10 K/ps", "note": "Over 15 of 16 sites, with a standard error of about 0.10. Hops were searched at 16 sites, which lets a form settle lower.", "r²SCAN": -0.57, "HSE06": -0.28, "DD-PBE0": 0.19, "HISS": 0.15, "HSE06, relaxed": -0.25}], "agreement": {"margin": 0.14, "all methods": {"on_each_member's_sign": {"agree": 2, "disagree": 1}, "on_each_pair's_order": {"agree": 3, "disagree": 0}}, "HSE06 against r²SCAN": {"on_each_member's_sign": {"agree": 3, "disagree": 0}, "on_each_pair's_order": {"agree": 3, "disagree": 0}, "mean_difference": 0.233, "mean_absolute_difference_as_percent_of_the_mean_size": 22.8, "mean_absolute_difference_in_changes_between_members_as_percent_of_their_mean_size": 12.0}, "DD-PBE0 against r²SCAN": {"on_each_member's_sign": {"agree": 2, "disagree": 1}, "on_each_pair's_order": {"agree": 3, "disagree": 0}, "mean_difference": 0.627, "mean_absolute_difference_as_percent_of_the_mean_size": 61.2, "mean_absolute_difference_in_changes_between_members_as_percent_of_their_mean_size": 29.0}, "HISS against r²SCAN": {"on_each_member's_sign": {"agree": 2, "disagree": 1}, "on_each_pair's_order": {"agree": 3, "disagree": 0}, "mean_difference": 0.593, "mean_absolute_difference_as_percent_of_the_mean_size": 58.0, "mean_absolute_difference_in_changes_between_members_as_percent_of_their_mean_size": 26.0}, "HSE06, relaxed against r²SCAN": {"on_each_member's_sign": {"agree": 3, "disagree": 0}, "on_each_pair's_order": {"agree": 3, "disagree": 0}, "mean_difference": 0.263, "mean_absolute_difference_as_percent_of_the_mean_size": 25.7, "mean_absolute_difference_in_changes_between_members_as_percent_of_their_mean_size": 12.0}}}, {"quantity": "the mean over sites of the Fermi level at which the ion at charge +1 would take two electrons and part into a neutral vacancy and a distant ion, from the conduction edge, in eV", "methods_and_checks": ["Plane-wave PAW DFT in our DFT code, in periodic amorphous cells of about 72 metal atoms that a learned potential quenched and r²SCAN relaxed. r²SCAN found the structures, and the hybrids are single points there. DD-PBE0 has 1/ε∞ of exact exchange, and HISS is a double range-separated hybrid. Each site is an O that was chosen at random, apart from its cell's others. \"HSE06, relaxed\" is no single point, but has each structure converged again in HSE06. At each charge DFT relaxed starting structures about the site. Where a first round of those gave a form of the wanted sort, with an even number of electrons, a learned potential proposed more. The lowest form of that sort was taken, which needn't be the lowest in the cell. Where hops were searched, it then settled, step by step, into any lower minimum that it reaches with its charge kept, either over less than 0.2 eV or, if that minimum is no hop away, by a way no higher than its lowest hop. The film wasn't annealed about it. At +1 it's the ion F⁻ at the chosen O's site, or within 2.5 Å of it. At −1, r²SCAN searched for a form that traps two further electrons on metals, of which one lies within 4.2 Å of that site or of the ion. Where there is none, or the level (+1/−1) lies over the conduction edge, it's a shallow donor as far as this search shows, and any such trap is at most metastable. Its starts had the ion at or beside its site, so that form and level are for an ion that has had no time to diffuse away. Parting into a neutral vacancy and a distant ion is often lower, and is estimated apart, where both were calculated. That adds the vacancy's formation energy to that of the added ion that is its cell's lowest in r²SCAN, with no interaction or barrier. Charge 0 wasn't searched, since all three traps of one electron that we tested gave it to the band in a larger cell. A formation energy has the Fermi level at the same method's conduction edge, counts F from ½F₂ and O from ½O₂ at rest, and has Kumagai and Oba's correction for a charge's images. A level (q/q′) is the Fermi level at which those charges' lowest forms tie. Unless they say otherwise, levels are counted from the same method's conduction edge in the perfect cell, with its atoms at rest, so a positive one is in the band. The valence edge is that cell's highest filled level, and a level under it means that the holes would rather be in the band. Two charges' forms may lie at different places, and what is calculated from both then includes the energy of that move. A site that has no such form, as one that traps nothing, has no value. Two sites that lead to one form count once. The methods share their sites, so they can agree on a difference that is only the sites' scatter. At 30 sites of ten such defects in three compositions, r²SCAN's search was repeated with up to twice the starts and other random shakes. Of their 55 forms, 51 kept their energy within 0.05 eV. The other four differed by 0.3 to 0.5 eV (20 to 35% of r²SCAN's mean gap), two each way, so a search can miss a lower form. The two that fell were among the five traps beside F or Cl, so the level (+1/−1) may well be too high, there by 0.15 eV. In cells four times as large, relaxed again in r²SCAN at the lower cutoff and with no new search, 55 formation energies moved by 0.13 eV, and 39 levels by 0.12 (root mean squares; both about 9% of that gap). Those of charged added O, of two holes and of two trapped electrons moved by up to 0.5. At the same structures, 16 r²SCAN levels differed in VASP by 0.04 eV, and 47 formation energies by 0.08 (root mean squares; 3 and 6% of that gap). From each method's conduction edge, 27 two-electron levels of added O, and of N, F or Cl in an O's place, lay on average 0.60 eV higher in r²SCAN than in the RPA with G₀W₀'s edge, and 0.42 higher in HSE06 (20 and 14% of G₀W₀'s gap). DD-PBE0's and HISS's differed from the RPA's by 2 and 4% of it (root mean squares). No energy or level of this defect in an amorphous film was compared with a measurement, so those and their trends with composition are unchecked. In crystals, the enthalpies of making ZnF₂ and GaF₃ from their metals' oxides and F₂, with O₂ given off, were compared with measured ones, at 298 K and with r²SCAN's harmonic modes. HSE06's were 2.5% off (0.05 eV for each F; a root mean square), within our bar of 0.2 eV, r²SCAN's and DD-PBE0's 3%, and HISS's 6%. In crystalline In₂O₃ and ZnO, r²SCAN's search found no form that traps further electrons. That agrees with measured films of In₂O₃ and (Mg,Zn)O, in which F is a shallow donor, though most of their F gives no carrier. HSE06's gap of amorphous InGaZnO₄ is 21% under measured ones, and DD-PBE0's and HISS's are 8 to 9% over."], "members": [{"member": "In:Ga:Zn = 1:0:2, cooled at 10 K/ps", "note": "Over 11 of 14 sites, with a standard error of about 0.07. Those that have it needn't be typical. At 4 of the 11 the vacancy is shallow in r²SCAN. Hops were searched at 12 sites, which lets a form settle lower.", "r²SCAN": 0.84, "HSE06": 0.69, "DD-PBE0": 0.39, "HISS": 0.44, "HSE06, relaxed": 0.66}, {"member": "In:Ga:Zn = 1:1:2, cooled at 30 K/ps", "note": "Over 14 of 16 sites, with a standard error of about 0.06. Hops were searched at 16 sites, which lets a form settle lower.", "r²SCAN": 0.49, "HSE06": 0.3, "DD-PBE0": -0.1, "HISS": 0.03, "HSE06, relaxed": 0.27}, {"member": "In:Ga:Zn = 1:3:2, cooled at 10 K/ps", "note": "Over 13 of 16 sites, with a standard error of about 0.06. Hops were searched at 16 sites, which lets a form settle lower.", "r²SCAN": 0.45, "HSE06": 0.22, "DD-PBE0": -0.24, "HISS": -0.09, "HSE06, relaxed": 0.19}], "agreement": {"margin": 0.1, "all methods": {"on_each_member's_sign": {"agree": 1, "disagree": 1, "too_close_to_tell": 1}, "on_each_pair's_order": {"agree": 2, "disagree": 0, "too_close_to_tell": 1}}, "HSE06 against r²SCAN": {"on_each_member's_sign": {"agree": 3, "disagree": 0}, "on_each_pair's_order": {"agree": 2, "disagree": 0, "too_close_to_tell": 1}, "mean_difference": -0.19, "mean_absolute_difference_as_percent_of_the_mean_size": 32.0, "mean_absolute_difference_in_changes_between_members_as_percent_of_their_mean_size": 20.5}, "DD-PBE0 against r²SCAN": {"on_each_member's_sign": {"agree": 1, "disagree": 1, "too_close_to_tell": 1}, "on_each_pair's_order": {"agree": 2, "disagree": 0, "too_close_to_tell": 1}, "mean_difference": -0.577, "mean_absolute_difference_as_percent_of_the_mean_size": 97.2, "mean_absolute_difference_in_changes_between_members_as_percent_of_their_mean_size": 61.5}, "HISS against r²SCAN": {"on_each_member's_sign": {"agree": 1, "disagree": 0, "too_close_to_tell": 2}, "on_each_pair's_order": {"agree": 2, "disagree": 0, "too_close_to_tell": 1}, "mean_difference": -0.467, "mean_absolute_difference_as_percent_of_the_mean_size": 78.7, "mean_absolute_difference_in_changes_between_members_as_percent_of_their_mean_size": 35.9}, "HSE06, relaxed against r²SCAN": {"on_each_member's_sign": {"agree": 3, "disagree": 0}, "on_each_pair's_order": {"agree": 2, "disagree": 0, "too_close_to_tell": 1}, "mean_difference": -0.22, "mean_absolute_difference_as_percent_of_the_mean_size": 37.1, "mean_absolute_difference_in_changes_between_members_as_percent_of_their_mean_size": 20.5}}}, {"quantity": "the mean over sites of the energy of filling the same site's vacancy from ½F₂, from charge 0 to +1, with electrons at the conduction edge, in eV", "methods_and_checks": ["Plane-wave PAW DFT in our DFT code, in periodic amorphous cells of about 72 metal atoms that a learned potential quenched and r²SCAN relaxed. r²SCAN found the structures, and the hybrids are single points there. DD-PBE0 has 1/ε∞ of exact exchange, and HISS is a double range-separated hybrid. Each site is an O that was chosen at random, apart from its cell's others. \"HSE06, relaxed\" is no single point, but has each structure converged again in HSE06. At each charge DFT relaxed starting structures about the site. Where a first round of those gave a form of the wanted sort, with an even number of electrons, a learned potential proposed more. The lowest form of that sort was taken, which needn't be the lowest in the cell. Where hops were searched, it then settled, step by step, into any lower minimum that it reaches with its charge kept, either over less than 0.2 eV or, if that minimum is no hop away, by a way no higher than its lowest hop. The film wasn't annealed about it. At +1 it's the ion F⁻ at the chosen O's site, or within 2.5 Å of it. At −1, r²SCAN searched for a form that traps two further electrons on metals, of which one lies within 4.2 Å of that site or of the ion. Where there is none, or the level (+1/−1) lies over the conduction edge, it's a shallow donor as far as this search shows, and any such trap is at most metastable. Its starts had the ion at or beside its site, so that form and level are for an ion that has had no time to diffuse away. Parting into a neutral vacancy and a distant ion is often lower, and is estimated apart, where both were calculated. That adds the vacancy's formation energy to that of the added ion that is its cell's lowest in r²SCAN, with no interaction or barrier. Charge 0 wasn't searched, since all three traps of one electron that we tested gave it to the band in a larger cell. A formation energy has the Fermi level at the same method's conduction edge, counts F from ½F₂ and O from ½O₂ at rest, and has Kumagai and Oba's correction for a charge's images. A level (q/q′) is the Fermi level at which those charges' lowest forms tie. Unless they say otherwise, levels are counted from the same method's conduction edge in the perfect cell, with its atoms at rest, so a positive one is in the band. The valence edge is that cell's highest filled level, and a level under it means that the holes would rather be in the band. Two charges' forms may lie at different places, and what is calculated from both then includes the energy of that move. A site that has no such form, as one that traps nothing, has no value. Two sites that lead to one form count once. The methods share their sites, so they can agree on a difference that is only the sites' scatter. At 30 sites of ten such defects in three compositions, r²SCAN's search was repeated with up to twice the starts and other random shakes. Of their 55 forms, 51 kept their energy within 0.05 eV. The other four differed by 0.3 to 0.5 eV (20 to 35% of r²SCAN's mean gap), two each way, so a search can miss a lower form. The two that fell were among the five traps beside F or Cl, so the level (+1/−1) may well be too high, there by 0.15 eV. In cells four times as large, relaxed again in r²SCAN at the lower cutoff and with no new search, 55 formation energies moved by 0.13 eV, and 39 levels by 0.12 (root mean squares; both about 9% of that gap). Those of charged added O, of two holes and of two trapped electrons moved by up to 0.5. At the same structures, 16 r²SCAN levels differed in VASP by 0.04 eV, and 47 formation energies by 0.08 (root mean squares; 3 and 6% of that gap). From each method's conduction edge, 27 two-electron levels of added O, and of N, F or Cl in an O's place, lay on average 0.60 eV higher in r²SCAN than in the RPA with G₀W₀'s edge, and 0.42 higher in HSE06 (20 and 14% of G₀W₀'s gap). DD-PBE0's and HISS's differed from the RPA's by 2 and 4% of it (root mean squares). No energy or level of this defect in an amorphous film was compared with a measurement, so those and their trends with composition are unchecked. In crystals, the enthalpies of making ZnF₂ and GaF₃ from their metals' oxides and F₂, with O₂ given off, were compared with measured ones, at 298 K and with r²SCAN's harmonic modes. HSE06's were 2.5% off (0.05 eV for each F; a root mean square), within our bar of 0.2 eV, r²SCAN's and DD-PBE0's 3%, and HISS's 6%. In crystalline In₂O₃ and ZnO, r²SCAN's search found no form that traps further electrons. That agrees with measured films of In₂O₃ and (Mg,Zn)O, in which F is a shallow donor, though most of their F gives no carrier. HSE06's gap of amorphous InGaZnO₄ is 21% under measured ones, and DD-PBE0's and HISS's are 8 to 9% over."], "members": [{"member": "In:Ga:Zn = 1:0:2, cooled at 10 K/ps", "note": "Over 11 of 14 sites, with a standard error of about 0.14. Those that have it needn't be typical. Hops were searched at 12 sites, which lets a form settle lower.", "r²SCAN": -4.79, "HSE06": -4.41, "DD-PBE0": -4.13, "HISS": -4.56, "HSE06, relaxed": -4.38}, {"member": "In:Ga:Zn = 1:1:2, cooled at 30 K/ps", "note": "Over 13 of 16 sites, with a standard error of about 0.10. Hops were searched at 16 sites, which lets a form settle lower.", "r²SCAN": -4.49, "HSE06": -4.1, "DD-PBE0": -3.77, "HISS": -4.2, "HSE06, relaxed": -4.07}, {"member": "In:Ga:Zn = 1:3:2, cooled at 10 K/ps", "note": "Over 12 of 16 sites, with a standard error of about 0.10. Those that have it needn't be typical. Hops were searched at 16 sites, which lets a form settle lower.", "r²SCAN": -4.4, "HSE06": -3.95, "DD-PBE0": -3.57, "HISS": -3.98, "HSE06, relaxed": -3.91}], "agreement": {"margin": 0.2, "all methods": {"on_each_member's_sign": {"agree": 3, "disagree": 0}, "on_each_pair's_order": {"agree": 2, "disagree": 0, "too_close_to_tell": 1}}, "HSE06 against r²SCAN": {"on_each_member's_sign": {"agree": 3, "disagree": 0}, "on_each_pair's_order": {"agree": 2, "disagree": 0, "too_close_to_tell": 1}, "mean_difference": 0.407, "mean_absolute_difference_as_percent_of_the_mean_size": 8.9, "mean_absolute_difference_in_changes_between_members_as_percent_of_their_mean_size": 17.9}, "DD-PBE0 against r²SCAN": {"on_each_member's_sign": {"agree": 3, "disagree": 0}, "on_each_pair's_order": {"agree": 2, "disagree": 0, "too_close_to_tell": 1}, "mean_difference": 0.737, "mean_absolute_difference_as_percent_of_the_mean_size": 16.2, "mean_absolute_difference_in_changes_between_members_as_percent_of_their_mean_size": 43.6}, "HISS against r²SCAN": {"on_each_member's_sign": {"agree": 3, "disagree": 0}, "on_each_pair's_order": {"agree": 2, "disagree": 0, "too_close_to_tell": 1}, "mean_difference": 0.313, "mean_absolute_difference_as_percent_of_the_mean_size": 6.9, "mean_absolute_difference_in_changes_between_members_as_percent_of_their_mean_size": 48.7}, "HSE06, relaxed against r²SCAN": {"on_each_member's_sign": {"agree": 3, "disagree": 0}, "on_each_pair's_order": {"agree": 2, "disagree": 0, "too_close_to_tell": 1}, "mean_difference": 0.44, "mean_absolute_difference_as_percent_of_the_mean_size": 9.6, "mean_absolute_difference_in_changes_between_members_as_percent_of_their_mean_size": 20.5}}}, {"quantity": "the mean over sites of the energy of filling the same site's vacancy from ½F₂, from charge +2 to +1, with electrons at the conduction edge, in eV", "methods_and_checks": ["Plane-wave PAW DFT in our DFT code, in periodic amorphous cells of about 72 metal atoms that a learned potential quenched and r²SCAN relaxed. r²SCAN found the structures, and the hybrids are single points there. DD-PBE0 has 1/ε∞ of exact exchange, and HISS is a double range-separated hybrid. Each site is an O that was chosen at random, apart from its cell's others. \"HSE06, relaxed\" is no single point, but has each structure converged again in HSE06. At each charge DFT relaxed starting structures about the site. Where a first round of those gave a form of the wanted sort, with an even number of electrons, a learned potential proposed more. The lowest form of that sort was taken, which needn't be the lowest in the cell. Where hops were searched, it then settled, step by step, into any lower minimum that it reaches with its charge kept, either over less than 0.2 eV or, if that minimum is no hop away, by a way no higher than its lowest hop. The film wasn't annealed about it. At +1 it's the ion F⁻ at the chosen O's site, or within 2.5 Å of it. At −1, r²SCAN searched for a form that traps two further electrons on metals, of which one lies within 4.2 Å of that site or of the ion. Where there is none, or the level (+1/−1) lies over the conduction edge, it's a shallow donor as far as this search shows, and any such trap is at most metastable. Its starts had the ion at or beside its site, so that form and level are for an ion that has had no time to diffuse away. Parting into a neutral vacancy and a distant ion is often lower, and is estimated apart, where both were calculated. That adds the vacancy's formation energy to that of the added ion that is its cell's lowest in r²SCAN, with no interaction or barrier. Charge 0 wasn't searched, since all three traps of one electron that we tested gave it to the band in a larger cell. A formation energy has the Fermi level at the same method's conduction edge, counts F from ½F₂ and O from ½O₂ at rest, and has Kumagai and Oba's correction for a charge's images. A level (q/q′) is the Fermi level at which those charges' lowest forms tie. Unless they say otherwise, levels are counted from the same method's conduction edge in the perfect cell, with its atoms at rest, so a positive one is in the band. The valence edge is that cell's highest filled level, and a level under it means that the holes would rather be in the band. Two charges' forms may lie at different places, and what is calculated from both then includes the energy of that move. A site that has no such form, as one that traps nothing, has no value. Two sites that lead to one form count once. The methods share their sites, so they can agree on a difference that is only the sites' scatter. At 30 sites of ten such defects in three compositions, r²SCAN's search was repeated with up to twice the starts and other random shakes. Of their 55 forms, 51 kept their energy within 0.05 eV. The other four differed by 0.3 to 0.5 eV (20 to 35% of r²SCAN's mean gap), two each way, so a search can miss a lower form. The two that fell were among the five traps beside F or Cl, so the level (+1/−1) may well be too high, there by 0.15 eV. In cells four times as large, relaxed again in r²SCAN at the lower cutoff and with no new search, 55 formation energies moved by 0.13 eV, and 39 levels by 0.12 (root mean squares; both about 9% of that gap). Those of charged added O, of two holes and of two trapped electrons moved by up to 0.5. At the same structures, 16 r²SCAN levels differed in VASP by 0.04 eV, and 47 formation energies by 0.08 (root mean squares; 3 and 6% of that gap). From each method's conduction edge, 27 two-electron levels of added O, and of N, F or Cl in an O's place, lay on average 0.60 eV higher in r²SCAN than in the RPA with G₀W₀'s edge, and 0.42 higher in HSE06 (20 and 14% of G₀W₀'s gap). DD-PBE0's and HISS's differed from the RPA's by 2 and 4% of it (root mean squares). No energy or level of this defect in an amorphous film was compared with a measurement, so those and their trends with composition are unchecked. In crystals, the enthalpies of making ZnF₂ and GaF₃ from their metals' oxides and F₂, with O₂ given off, were compared with measured ones, at 298 K and with r²SCAN's harmonic modes. HSE06's were 2.5% off (0.05 eV for each F; a root mean square), within our bar of 0.2 eV, r²SCAN's and DD-PBE0's 3%, and HISS's 6%. In crystalline In₂O₃ and ZnO, r²SCAN's search found no form that traps further electrons. That agrees with measured films of In₂O₃ and (Mg,Zn)O, in which F is a shallow donor, though most of their F gives no carrier. HSE06's gap of amorphous InGaZnO₄ is 21% under measured ones, and DD-PBE0's and HISS's are 8 to 9% over."], "members": [{"member": "In:Ga:Zn = 1:0:2, cooled at 10 K/ps", "note": "Over 12 of 14 sites, with a standard error of about 0.22. Hops were searched at 12 sites, which lets a form settle lower.", "r²SCAN": -4.27, "HSE06": -4.25, "DD-PBE0": -4.57, "HISS": -4.99, "HSE06, relaxed": -4.28}, {"member": "In:Ga:Zn = 1:1:2, cooled at 30 K/ps", "note": "Over 14 of 16 sites, with a standard error of about 0.14. Hops were searched at 16 sites, which lets a form settle lower.", "r²SCAN": -4.49, "HSE06": -4.54, "DD-PBE0": -5.03, "HISS": -5.25, "HSE06, relaxed": -4.56}, {"member": "In:Ga:Zn = 1:3:2, cooled at 10 K/ps", "note": "Over 12 of 16 sites, with a standard error of about 0.19. Those that have it needn't be typical. Hops were searched at 16 sites, which lets a form settle lower.", "r²SCAN": -4.57, "HSE06": -4.63, "DD-PBE0": -5.19, "HISS": -5.36, "HSE06, relaxed": -4.66}], "agreement": {"margin": 0.31, "all methods": {"on_each_member's_sign": {"agree": 3, "disagree": 0}, "on_each_pair's_order": {"agree": 0, "disagree": 0, "too_close_to_tell": 3}}, "HSE06 against r²SCAN": {"on_each_member's_sign": {"agree": 3, "disagree": 0}, "on_each_pair's_order": {"agree": 0, "disagree": 0, "too_close_to_tell": 3}, "mean_difference": -0.03, "mean_absolute_difference_as_percent_of_the_mean_size": 1.0, "mean_absolute_difference_in_changes_between_members_as_percent_of_their_mean_size": null}, "DD-PBE0 against r²SCAN": {"on_each_member's_sign": {"agree": 3, "disagree": 0}, "on_each_pair's_order": {"agree": 0, "disagree": 0, "too_close_to_tell": 3}, "mean_difference": -0.487, "mean_absolute_difference_as_percent_of_the_mean_size": 11.0, "mean_absolute_difference_in_changes_between_members_as_percent_of_their_mean_size": null}, "HISS against r²SCAN": {"on_each_member's_sign": {"agree": 3, "disagree": 0}, "on_each_pair's_order": {"agree": 0, "disagree": 0, "too_close_to_tell": 3}, "mean_difference": -0.757, "mean_absolute_difference_as_percent_of_the_mean_size": 17.0, "mean_absolute_difference_in_changes_between_members_as_percent_of_their_mean_size": null}, "HSE06, relaxed against r²SCAN": {"on_each_member's_sign": {"agree": 3, "disagree": 0}, "on_each_pair's_order": {"agree": 0, "disagree": 0, "too_close_to_tell": 3}, "mean_difference": -0.0567, "mean_absolute_difference_as_percent_of_the_mean_size": 1.3, "mean_absolute_difference_in_changes_between_members_as_percent_of_their_mean_size": null}}}, {"quantity": "the mean over sites of the level (+1/−1) from the conduction edge, in eV", "methods_and_checks": ["Plane-wave PAW DFT in our DFT code, in periodic amorphous cells of about 72 metal atoms that a learned potential quenched and r²SCAN relaxed. r²SCAN found the structures, and the hybrids are single points there. DD-PBE0 has 1/ε∞ of exact exchange, and HISS is a double range-separated hybrid. Each site is an O that was chosen at random, apart from its cell's others. \"HSE06, relaxed\" is no single point, but has each structure converged again in HSE06. At each charge DFT relaxed starting structures about the site. Where a first round of those gave a form of the wanted sort, with an even number of electrons, a learned potential proposed more. The lowest form of that sort was taken, which needn't be the lowest in the cell. Where hops were searched, it then settled, step by step, into any lower minimum that it reaches with its charge kept, either over less than 0.2 eV or, if that minimum is no hop away, by a way no higher than its lowest hop. The film wasn't annealed about it. At +1 it's the ion F⁻ at the chosen O's site, or within 2.5 Å of it. At −1, r²SCAN searched for a form that traps two further electrons on metals, of which one lies within 4.2 Å of that site or of the ion. Where there is none, or the level (+1/−1) lies over the conduction edge, it's a shallow donor as far as this search shows, and any such trap is at most metastable. Its starts had the ion at or beside its site, so that form and level are for an ion that has had no time to diffuse away. Parting into a neutral vacancy and a distant ion is often lower, and is estimated apart, where both were calculated. That adds the vacancy's formation energy to that of the added ion that is its cell's lowest in r²SCAN, with no interaction or barrier. Charge 0 wasn't searched, since all three traps of one electron that we tested gave it to the band in a larger cell. A formation energy has the Fermi level at the same method's conduction edge, counts F from ½F₂ and O from ½O₂ at rest, and has Kumagai and Oba's correction for a charge's images. A level (q/q′) is the Fermi level at which those charges' lowest forms tie. Unless they say otherwise, levels are counted from the same method's conduction edge in the perfect cell, with its atoms at rest, so a positive one is in the band. The valence edge is that cell's highest filled level, and a level under it means that the holes would rather be in the band. Two charges' forms may lie at different places, and what is calculated from both then includes the energy of that move. A site that has no such form, as one that traps nothing, has no value. Two sites that lead to one form count once. The methods share their sites, so they can agree on a difference that is only the sites' scatter. At 30 sites of ten such defects in three compositions, r²SCAN's search was repeated with up to twice the starts and other random shakes. Of their 55 forms, 51 kept their energy within 0.05 eV. The other four differed by 0.3 to 0.5 eV (20 to 35% of r²SCAN's mean gap), two each way, so a search can miss a lower form. The two that fell were among the five traps beside F or Cl, so the level (+1/−1) may well be too high, there by 0.15 eV. In cells four times as large, relaxed again in r²SCAN at the lower cutoff and with no new search, 55 formation energies moved by 0.13 eV, and 39 levels by 0.12 (root mean squares; both about 9% of that gap). Those of charged added O, of two holes and of two trapped electrons moved by up to 0.5. At the same structures, 16 r²SCAN levels differed in VASP by 0.04 eV, and 47 formation energies by 0.08 (root mean squares; 3 and 6% of that gap). From each method's conduction edge, 27 two-electron levels of added O, and of N, F or Cl in an O's place, lay on average 0.60 eV higher in r²SCAN than in the RPA with G₀W₀'s edge, and 0.42 higher in HSE06 (20 and 14% of G₀W₀'s gap). DD-PBE0's and HISS's differed from the RPA's by 2 and 4% of it (root mean squares). No energy or level of this defect in an amorphous film was compared with a measurement, so those and their trends with composition are unchecked. In crystals, the enthalpies of making ZnF₂ and GaF₃ from their metals' oxides and F₂, with O₂ given off, were compared with measured ones, at 298 K and with r²SCAN's harmonic modes. HSE06's were 2.5% off (0.05 eV for each F; a root mean square), within our bar of 0.2 eV, r²SCAN's and DD-PBE0's 3%, and HISS's 6%. In crystalline In₂O₃ and ZnO, r²SCAN's search found no form that traps further electrons. That agrees with measured films of In₂O₃ and (Mg,Zn)O, in which F is a shallow donor, though most of their F gives no carrier. HSE06's gap of amorphous InGaZnO₄ is 21% under measured ones, and DD-PBE0's and HISS's are 8 to 9% over."], "members": [{"member": "In:Ga:Zn = 1:0:2, cooled at 10 K/ps", "note": "Over 11 of 14 sites, with a standard error of about 0.13. It leaves out the 3 at which r²SCAN found no trap. At 10 of the 11 the trap is shallow in r²SCAN, and a larger cell may not hold it. Hops were searched at 12 sites, which lets a form settle lower.", "r²SCAN": 1.16, "HSE06": 0.99, "DD-PBE0": 0.69, "HISS": 0.74, "HSE06, relaxed": 0.96}, {"member": "In:Ga:Zn = 1:1:2, cooled at 30 K/ps", "note": "Over 13 of 16 sites, with a standard error of about 0.08. At 10 of the 13 the trap is shallow in r²SCAN, and a larger cell may not hold it. Hops were searched at 16 sites, which lets a form settle lower.", "r²SCAN": 0.74, "HSE06": 0.56, "DD-PBE0": 0.17, "HISS": 0.34, "HSE06, relaxed": 0.53}, {"member": "In:Ga:Zn = 1:3:2, cooled at 10 K/ps", "note": "Over 14 of 16 sites, with a standard error of about 0.05. At 4 of the 14 the trap is shallow in r²SCAN, and a larger cell may not hold it. Hops were searched at 16 sites, which lets a form settle lower.", "r²SCAN": 0.58, "HSE06": 0.36, "DD-PBE0": -0.09, "HISS": 0.08, "HSE06, relaxed": 0.33}], "agreement": {"margin": 0.18, "all methods": {"on_each_member's_sign": {"agree": 1, "disagree": 0, "too_close_to_tell": 2}, "on_each_pair's_order": {"agree": 2, "disagree": 0, "too_close_to_tell": 1}}, "HSE06 against r²SCAN": {"on_each_member's_sign": {"agree": 3, "disagree": 0}, "on_each_pair's_order": {"agree": 2, "disagree": 0, "too_close_to_tell": 1}, "mean_difference": -0.19, "mean_absolute_difference_as_percent_of_the_mean_size": 23.0, "mean_absolute_difference_in_changes_between_members_as_percent_of_their_mean_size": 8.6}, "DD-PBE0 against r²SCAN": {"on_each_member's_sign": {"agree": 1, "disagree": 0, "too_close_to_tell": 2}, "on_each_pair's_order": {"agree": 2, "disagree": 0, "too_close_to_tell": 1}, "mean_difference": -0.57, "mean_absolute_difference_as_percent_of_the_mean_size": 69.0, "mean_absolute_difference_in_changes_between_members_as_percent_of_their_mean_size": 34.5}, "HISS against r²SCAN": {"on_each_member's_sign": {"agree": 2, "disagree": 0, "too_close_to_tell": 1}, "on_each_pair's_order": {"agree": 2, "disagree": 0, "too_close_to_tell": 1}, "mean_difference": -0.44, "mean_absolute_difference_as_percent_of_the_mean_size": 53.2, "mean_absolute_difference_in_changes_between_members_as_percent_of_their_mean_size": 17.2}, "HSE06, relaxed against r²SCAN": {"on_each_member's_sign": {"agree": 3, "disagree": 0}, "on_each_pair's_order": {"agree": 2, "disagree": 0, "too_close_to_tell": 1}, "mean_difference": -0.22, "mean_absolute_difference_as_percent_of_the_mean_size": 26.6, "mean_absolute_difference_in_changes_between_members_as_percent_of_their_mean_size": 8.6}}}, {"quantity": "the mean over sites of the formation energy at charge −1, in eV", "methods_and_checks": ["Plane-wave PAW DFT in our DFT code, in periodic amorphous cells of about 72 metal atoms that a learned potential quenched and r²SCAN relaxed. r²SCAN found the structures, and the hybrids are single points there. DD-PBE0 has 1/ε∞ of exact exchange, and HISS is a double range-separated hybrid. Each site is an O that was chosen at random, apart from its cell's others. \"HSE06, relaxed\" is no single point, but has each structure converged again in HSE06. At each charge DFT relaxed starting structures about the site. Where a first round of those gave a form of the wanted sort, with an even number of electrons, a learned potential proposed more. The lowest form of that sort was taken, which needn't be the lowest in the cell. Where hops were searched, it then settled, step by step, into any lower minimum that it reaches with its charge kept, either over less than 0.2 eV or, if that minimum is no hop away, by a way no higher than its lowest hop. The film wasn't annealed about it. At +1 it's the ion F⁻ at the chosen O's site, or within 2.5 Å of it. At −1, r²SCAN searched for a form that traps two further electrons on metals, of which one lies within 4.2 Å of that site or of the ion. Where there is none, or the level (+1/−1) lies over the conduction edge, it's a shallow donor as far as this search shows, and any such trap is at most metastable. Its starts had the ion at or beside its site, so that form and level are for an ion that has had no time to diffuse away. Parting into a neutral vacancy and a distant ion is often lower, and is estimated apart, where both were calculated. That adds the vacancy's formation energy to that of the added ion that is its cell's lowest in r²SCAN, with no interaction or barrier. Charge 0 wasn't searched, since all three traps of one electron that we tested gave it to the band in a larger cell. A formation energy has the Fermi level at the same method's conduction edge, counts F from ½F₂ and O from ½O₂ at rest, and has Kumagai and Oba's correction for a charge's images. A level (q/q′) is the Fermi level at which those charges' lowest forms tie. Unless they say otherwise, levels are counted from the same method's conduction edge in the perfect cell, with its atoms at rest, so a positive one is in the band. The valence edge is that cell's highest filled level, and a level under it means that the holes would rather be in the band. Two charges' forms may lie at different places, and what is calculated from both then includes the energy of that move. A site that has no such form, as one that traps nothing, has no value. Two sites that lead to one form count once. The methods share their sites, so they can agree on a difference that is only the sites' scatter. At 30 sites of ten such defects in three compositions, r²SCAN's search was repeated with up to twice the starts and other random shakes. Of their 55 forms, 51 kept their energy within 0.05 eV. The other four differed by 0.3 to 0.5 eV (20 to 35% of r²SCAN's mean gap), two each way, so a search can miss a lower form. The two that fell were among the five traps beside F or Cl, so the level (+1/−1) may well be too high, there by 0.15 eV. In cells four times as large, relaxed again in r²SCAN at the lower cutoff and with no new search, 55 formation energies moved by 0.13 eV, and 39 levels by 0.12 (root mean squares; both about 9% of that gap). Those of charged added O, of two holes and of two trapped electrons moved by up to 0.5. At the same structures, 16 r²SCAN levels differed in VASP by 0.04 eV, and 47 formation energies by 0.08 (root mean squares; 3 and 6% of that gap). From each method's conduction edge, 27 two-electron levels of added O, and of N, F or Cl in an O's place, lay on average 0.60 eV higher in r²SCAN than in the RPA with G₀W₀'s edge, and 0.42 higher in HSE06 (20 and 14% of G₀W₀'s gap). DD-PBE0's and HISS's differed from the RPA's by 2 and 4% of it (root mean squares). No energy or level of this defect in an amorphous film was compared with a measurement, so those and their trends with composition are unchecked. In crystals, the enthalpies of making ZnF₂ and GaF₃ from their metals' oxides and F₂, with O₂ given off, were compared with measured ones, at 298 K and with r²SCAN's harmonic modes. HSE06's were 2.5% off (0.05 eV for each F; a root mean square), within our bar of 0.2 eV, r²SCAN's and DD-PBE0's 3%, and HISS's 6%. In crystalline In₂O₃ and ZnO, r²SCAN's search found no form that traps further electrons. That agrees with measured films of In₂O₃ and (Mg,Zn)O, in which F is a shallow donor, though most of their F gives no carrier. HSE06's gap of amorphous InGaZnO₄ is 21% under measured ones, and DD-PBE0's and HISS's are 8 to 9% over."], "members": [{"member": "In:Ga:Zn = 1:0:2, cooled at 10 K/ps", "note": "Over 11 of 14 sites, with a standard error of about 0.19. Those that have it needn't be typical. At 3 of the 14 sites r²SCAN found no trap for further electrons at the defect. At 10 of the 11 the trap is shallow in r²SCAN, and a larger cell may not hold it. Hops were searched at 12 sites, which lets a form settle lower.", "r²SCAN": 0.76, "HSE06": 0.59, "DD-PBE0": 0.29, "HISS": 0.37, "HSE06, relaxed": 0.55}, {"member": "In:Ga:Zn = 1:1:2, cooled at 30 K/ps", "note": "Over 13 of 16 sites, with a standard error of about 0.19. At 10 of the 13 the trap is shallow in r²SCAN, and a larger cell may not hold it. Hops were searched at 16 sites, which lets a form settle lower.", "r²SCAN": 0.58, "HSE06": 0.45, "DD-PBE0": 0.07, "HISS": 0.36, "HSE06, relaxed": 0.41}, {"member": "In:Ga:Zn = 1:3:2, cooled at 10 K/ps", "note": "Over 15 of 16 sites, with a standard error of about 0.12. At 4 of the 15 the trap is shallow in r²SCAN, and a larger cell may not hold it. Hops were searched at 16 sites, which lets a form settle lower.", "r²SCAN": 0.62, "HSE06": 0.46, "DD-PBE0": 0.03, "HISS": 0.33, "HSE06, relaxed": 0.43}], "agreement": {"margin": 0.27, "all methods": {"on_each_member's_sign": {"agree": 1, "disagree": 0, "too_close_to_tell": 2}, "on_each_pair's_order": {"agree": 0, "disagree": 0, "too_close_to_tell": 3}}, "HSE06 against r²SCAN": {"on_each_member's_sign": {"agree": 3, "disagree": 0}, "on_each_pair's_order": {"agree": 0, "disagree": 0, "too_close_to_tell": 3}, "mean_difference": -0.153, "mean_absolute_difference_as_percent_of_the_mean_size": 23.5, "mean_absolute_difference_in_changes_between_members_as_percent_of_their_mean_size": null}, "DD-PBE0 against r²SCAN": {"on_each_member's_sign": {"agree": 1, "disagree": 0, "too_close_to_tell": 2}, "on_each_pair's_order": {"agree": 0, "disagree": 0, "too_close_to_tell": 3}, "mean_difference": -0.523, "mean_absolute_difference_as_percent_of_the_mean_size": 80.1, "mean_absolute_difference_in_changes_between_members_as_percent_of_their_mean_size": null}, "HISS against r²SCAN": {"on_each_member's_sign": {"agree": 3, "disagree": 0}, "on_each_pair's_order": {"agree": 0, "disagree": 0, "too_close_to_tell": 3}, "mean_difference": -0.3, "mean_absolute_difference_as_percent_of_the_mean_size": 45.9, "mean_absolute_difference_in_changes_between_members_as_percent_of_their_mean_size": null}, "HSE06, relaxed against r²SCAN": {"on_each_member's_sign": {"agree": 3, "disagree": 0}, "on_each_pair's_order": {"agree": 0, "disagree": 0, "too_close_to_tell": 3}, "mean_difference": -0.19, "mean_absolute_difference_as_percent_of_the_mean_size": 29.1, "mean_absolute_difference_in_changes_between_members_as_percent_of_their_mean_size": null}}}]}